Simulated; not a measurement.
{"formula": "Ca2Cr2O7", "space_group": "P-1", "property": "orbital make-up of the electronic states", "method": {"name": "r²SCAN+U (U = 1 eV on Cr), with Löwdin's projections of the states", "program": "our DFT code", "known_error": "In our tests on eleven compounds of Cr to Ni, VASP's U, which acts on other orbitals than our DFT code's, gave the d states 1 to 9 points more of the valence edge, in one made the lowest empty state another band's, and moved the d states' centre up by up to 0.4 eV and the anion's p down by up to 0.6 in the five where those were compared, while another choice of orbitals often changes a share by 10 to 60% of itself."}, "notes": ["Our DFT code projects the states on free atoms' orbitals, made orthogonal by Löwdin's method, and our own script averages over energy, so counts and shares are approximate.", "A shell's centre is the mean energy of the middle 80% of its filled states, over all its element's atoms, and its marks are the means around their 10% and 90% points. Its count includes its share of the bonds, so a formally empty shell has one too.", "What a shell has below the lowest energy that is counted, as in the 2s bands of N, O and F, is left out, so its count can be short.", "Energies are from the valence-band top, and states are counted down to −12 eV. A shell may have gaps between its marks, so its centre is a mean and needn't be a level. Weight in a distant band can pull a mark far out, and the centre too.", "The U lowers the filled states of the shell that it acts on and raises the empty ones, so these figures depend on its size.", "The shares of the highest filled and the lowest empty state are means over any states that are degenerate with them. Those within 0.3 eV can differ, since a flatter band nearby can outweigh that state.", "The rest of the states lies in shells that aren't named, such as most elements' outer s, or in no orbital, as between the atoms. Most metals' empty p shells aren't projected on, so their neighbours' counts and shares take in part of that weight.", "The empty d shell of Ca is projected on for the shares, and not for the counts.", "The d shell of Ca is wide enough to take in part of the neighbours' states, so its weight in the filled states can be too high.", "The remaining notes are on the crystal's structure and ground state.", "r²SCAN+U can choose the wrong magnetic order, or give one to a crystal that really has none."], "caution": "The crystal's structure or ground state is in some doubt; see the notes after the results.", "structure": {"cell": {"a": 6.655, "b": 6.903, "c": 6.964, "alpha": 86, "beta": 62.92, "gamma": 83.82}, "sites": [["Ca", "2i", 0.2273, 0.4222, 0.2371], ["Ca", "2i", 0.2418, 0.8399, 0.8256], ["Cr", "2i", 0.2239, 0.934, 0.349], ["Cr", "2i", 0.3055, 0.3375, 0.7309], ["O", "2i", 0.0277, 0.8946, 0.6309], ["O", "2i", 0.1429, 0.1792, 0.9186], ["O", "2i", 0.1575, 0.4502, 0.6074], ["O", "2i", 0.2374, 0.7748, 0.1827], ["O", "2i", 0.3712, 0.5066, 0.8578], ["O", "2i", 0.3919, 0.1198, 0.2517], ["O", "2i", 0.4476, 0.7911, 0.4348]], "relaxed_in": "r²SCAN+U (U = 1 eV on Cr)", "starting_structure": "a guess, made by putting other elements into another crystal's structure, and relaxing or resizing it with learned potentials"}, "values": {"filled_shells": {"Cr 3d": {"electrons_per_atom": 3.9, "centre_eV": -4.97, "lower_mark_eV": -6.2, "upper_mark_eV": -1.5}, "O 2p": {"electrons_per_atom": 4.9, "centre_eV": -4.06, "lower_mark_eV": -5.9, "upper_mark_eV": -2.4}}, "shares_within_0.3_eV_of_the_valence_band_top_percent": {"Cr 3d": 49, "O 2p": 43, "Ca 3d": 3, "the rest": 5}, "shares_within_0.3_eV_of_the_conduction_band_bottom_percent": {"Cr 3d": 58, "O 2p": 35, "Ca 3d": 2, "the rest": 4}, "shares_of_the_highest_filled_state_percent": {"Cr 3d": 48, "O 2p": 48, "Ca 3d": 1, "the rest": 3}, "shares_of_the_lowest_empty_state_percent": {"Cr 3d": 60, "O 2p": 33, "Ca 3d": 3, "the rest": 4}, "other_spins_edge_below_the_valence_band_top_eV": 2.14, "other_spins_edge_above_the_conduction_band_bottom_eV": 0.94, "top_and_bottom_have_opposite_spins": false}, "ground_state": {"method": "r²SCAN+U", "program": "our DFT code", "energy_above_hull_meV_per_atom": 55, "magnetic_order": "ferromagnetic", "kind_of_order_is_decided_in_this_method": false}, "notes_on_the_results": {"notes": ["The remaining notes are on the crystal's structure and ground state.", "The magnetic order is undecided, since the lowest states are too close to rank with confidence.", "The gap depends on the order: in r²SCAN+U and on the same k-points, another state, with opposed spins and no net moment, has a gap that is 0.12 eV wider.", "The electrons with a U may settle in several states, and this is the lowest that a search found in this cell.", "In our tests on oxides of tetravalent or pentavalent Cr, so narrow a gap in r²SCAN with a U was typically a quarter of HSE06's. So it may be several times too narrow, though the only one that we could set against measurement was too wide."]}, "run_times": {"this_property": ["Our DFT code, r²SCAN+U single point with density of states, 2 runs (22 atoms, 5×5×5 k-mesh, 720-point k-mesh for the density of states, spin-polarised): 3.8 to 6.7 min each on 16 vCPUs (AMD EPYC).", "Of these, the runs added for the analysis of the shells (methods run: r²SCAN+U) used 1.8 vCPU-hours.", "Of these, the runs added for the analysis of the band edges (methods run: r²SCAN+U) used 60 vCPU-minutes.", "A calculation may also rest on runs that weren't added for it."]}}